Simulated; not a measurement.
{"formula": "La2Co5B4", "space_group": "C2/m", "property": "electric field gradients and quadrupole couplings", "method": {"name": "r²SCAN", "program": "dft", "known_error": "In our tests on 74 crystals, none a known magnet or with a U, 83 quadrupole couplings lay typically 10% from the measured ones, but small ones can be far off, and in four salts with nearly degenerate d orbitals Fe's Mössbauer splittings were mostly 1.6 to 3 times too large."}, "notes": ["The gradients are for atoms at rest. Vzz is the tensor's principal value of largest size. A coupling is the size of eQVzz/h, for the isotope's tabulated quadrupole moment Q (Stone, IAEA, INDC(NDS)-0833, 2021). A site's number counts its element's sites in the structure's order.", "The gradients are those of the magnetic state, whose order, uneven filling of the orbitals or slight distortion can give a site a gradient or an asymmetry that the structure's symmetry forbids. Where it makes a site's atoms differ, the largest is given. An NQR line leaves out the hyperfine field of that order, which would split it.", "The remaining notes are on the crystal's structure and ground state.", "r²SCAN puts the magnetic metals Cr, Fe and Co too low in energy beside many of their compounds, so one that has been made can seem unstable, most of all where that element is among its competing phases.", "r²SCAN can give a metal moments that are too large, or that the real one lacks, and can choose the wrong order."], "caution": "Some of these results are doubtful; see the notes after them.", "structure": {"cell": {"a": 9.776, "b": 5.188, "c": 6.702, "beta": 125.5}, "sites": [["La", "4i", 0.2801, 0, 0.8558], ["Co", "2a", 0, 0, 0], ["Co", "8j", 0.0772, 0.2505, 0.3789], ["B", "4i", 0.2238, 0, 0.3508], ["B", "4i", 0.4027, 0, 0.3605]], "relaxed_in": "r²SCAN", "starting_structure": "a calculated one from the Alexandria database"}, "values": {"sites": {"La": {"Vzz_1e21_V_per_m2": -6.87, "asymmetry": 0.26, "isotope": "139La", "quadrupole_coupling_size_MHz": 34.2, "highest_NQR_line_MHz": 7.28}, "Co1": {"Vzz_1e21_V_per_m2": -9.53, "asymmetry": 0.24, "isotope": "59Co", "quadrupole_coupling_size_MHz": 96.8, "highest_NQR_line_MHz": 20.6}, "Co2": {"Vzz_1e21_V_per_m2": -3.83, "asymmetry": 0.29, "isotope": "59Co", "quadrupole_coupling_size_MHz": 38.9, "highest_NQR_line_MHz": 8.27}, "B1": {"Vzz_1e21_V_per_m2": -0.67, "asymmetry": 0.42, "Vzz_axis": "towards a neighbouring B", "isotope": "11B", "quadrupole_coupling_size_MHz": 0.659, "highest_NQR_line_MHz": 0.339}, "B2": {"Vzz_1e21_V_per_m2": -0.49, "asymmetry": 0.69, "Vzz_axis": "towards a neighbouring B", "isotope": "11B", "quadrupole_coupling_size_MHz": 0.476, "highest_NQR_line_MHz": 0.256}}}, "ground_state": {"method": "r²SCAN", "program": "dft", "energy_above_hull_meV_per_atom": 127, "magnetic_order": "ferromagnetic", "kind_of_order_is_decided_in_this_method": false}, "notes_on_the_results": {"notes": ["By Löwdin's projections, B1's p orbital along the axis of Vzz holds 0.98 electrons, and the two across it 0.90 each on average; B2's p orbital along the axis of Vzz holds 0.92 electrons, and the two across it 0.91 each on average. These counts move charge from anions to cations, so they compare only between sites with like neighbours, and to about 0.03 electron. In our tests an imbalance of under 0.2 electron followed the gradient poorly.", "At La, Co1 and Co2, a coarser mesh of k-points may change the gradient by up to a quarter, or by 0.04 × 10²¹ V/m² where it is small.", "The remaining notes are on the crystal's structure and ground state.", "Another structure of this formula, one built by analogy with a form of La₂Rh₅B₄, in space group Fmmm, lies 82 meV per atom below the crystal.", "The magnetic order is undecided, since the lowest states are too close to rank with confidence."]}, "run_times": {"this_property": ["r²SCAN single point with electric field gradients, 2 runs (11 atoms, spin-polarised): 69 s (672 k-points) and 78 s (1,344 k-points) on 16 vCPUs.", "r²SCAN single point (11 atoms, 768 k-points, spin-polarised): 44 s on 16 vCPUs (AMD EPYC).", "Together these used 51 vCPU-minutes."]}}